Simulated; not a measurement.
{"formula": "Pa3Be2Si4", "space_group": "C2/m", "property": "electric field gradients and quadrupole couplings", "method": {"name": "r²SCAN", "program": "dft", "known_error": "In our tests on 74 crystals, 83 quadrupole couplings of various elements lay typically 10% from the measured ones, and within 25% four times in five, though small ones can be far off."}, "notes": ["The gradients are for atoms at rest. Vzz is the tensor's principal value of largest size. A coupling is the size of eQVzz/h, for the isotope's tabulated quadrupole moment Q (Stone, IAEA, INDC(NDS)-0833, 2021). A site's number counts its element's sites in the structure's order.", "Spin–orbit coupling is left out, which can move the gradients at and beside Pa. In our tests it moved some heavy elements' by next to nothing, and Bi's in Bi₂Se₃ by over half.", "The remaining notes are on the crystal's structure and ground state.", "Few compounds of Pa have been made, so a missing competing phase is likelier than usual.", "DFT can miss strong correlation in the 5f bands of protactinium, so the real states at the Fermi level may be quite different."], "caution": "Some of these results are doubtful; see the notes after them.", "values": {"sites": {"Pa1": {"Vzz_1e21_V_per_m2": null}, "Pa2": {"Vzz_1e21_V_per_m2": null}, "Be": {"Vzz_1e21_V_per_m2": -0.16, "asymmetry": 0.29, "Vzz_axis": "at 89° to its shortest bond (to Si)", "isotope": "9Be", "quadrupole_coupling_size_MHz": 0.209, "highest_NQR_line_MHz": 0.106}, "Si1": {"Vzz_1e21_V_per_m2": 2.16, "asymmetry": 0.14}, "Si2": {"Vzz_1e21_V_per_m2": 2.14, "asymmetry": 0.91}}}, "structure": {"cell": {"a": 10.573, "b": 3.854, "c": 7.825, "beta": 97.44}, "sites": [["Pa", "2a", 0, 0, 0], ["Pa", "4i", 0.3344, 0, 0.3342], ["Be", "4i", 0.3897, 0, 0.7174], ["Si", "4i", 0.0596, 0, 0.3837], ["Si", "4i", 0.2829, 0, 0.9345]], "relaxed_in": "r²SCAN", "starting_structure": "a calculated one from the Alexandria database"}, "ground_state": {"method": "r²SCAN", "program": "dft", "energy_above_hull_meV_per_atom": 0, "magnetic_order": "none"}, "notes_on_the_results": {"notes": ["In 10²¹ V/m², Vzz comes out as +7.33 (asymmetry 0.65) at Pa1 and −3.41 (asymmetry 0.48) at Pa2. That isn't given as a value, since the f shell may be partly filled, and this calculation can't be relied on for which of its orbitals are filled.", "At Si1 and Si2, a coarser mesh of k-points may change the gradient by up to a quarter, or by 0.04 × 10²¹ V/m² where it is small.", "Where the asymmetry is near 1, Vzz's sign and axis say little."]}, "run_times": {"this_property": ["r²SCAN single point with electric field gradients, 2 runs (9 atoms): 43 s (1,296 k-points) and 1.7 min (2,916 k-points) on 16 vCPUs (Intel Xeon)."]}}